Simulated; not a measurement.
{"formula": "CuAu6Sn", "space_group": "C2/m", "property": "Bader charges", "method": {"name": "r²SCAN, with Bader's analysis of the density", "program": "our DFT code", "known_error": "In our tests on over 100 crystals, our DFT code's and VASP's mean charges of an element differed by 0.01 e in the median, and by about 0.3 e at most, in perchlorates, where our DFT code's match a calculation with all the electrons."}, "notes": ["Sites are numbered by element in the order of the structure's list, and are given only where an element's atoms differ by 0.05 e or more.", "A Bader charge is not an oxidation state: in a salt it's usually smaller, and in an alloy it also counts how the atoms share the space.", "Our own script averages the atoms' charges, and gives any maximum of the density on a bond between two like atoms of a non-metal or metalloid to those atoms.", "Electrons between the atoms, as in an electride, count as an atom's unless the density has a maximum there.", "The values leave out spin–orbit coupling."], "structure": {"cell": {"a": 5.653, "b": 9.591, "c": 5.212, "beta": 94.41}, "sites": [["Cu", "2a", 0, 0, 0], ["Au", "4i", 0.2465, 0, 0.4464], ["Au", "8j", 0.1163, 0.2286, 0.7542], ["Sn", "2b", 0, 0.5, 0]], "relaxed_in": "r²SCAN", "starting_structure": "a calculated one from the Alexandria database"}, "values": {"mean_charges_e": {"Cu": 0.3, "Au": -0.18, "Sn": 0.77}, "charges_of_unlike_sites_e": {"Au1": -0.22, "Au2": -0.16}, "mean_basin_volumes_Å3": {"Cu": 11.6, "Au": 18.6, "Sn": 17.7}}, "ground_state": {"method": "r²SCAN", "program": "our DFT code", "energy_above_hull_meV_per_atom": 65, "magnetic_order": "none"}, "run_times": {"this_property": ["Our DFT code, r²SCAN single point with Bader charges (8 atoms, 672 k-points): 18 s on 16 vCPUs (AMD EPYC)."]}}